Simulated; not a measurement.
{"formula": "LiClO4·3H2O", "space_group": "P6_3mc", "property": "electric field gradients and quadrupole couplings", "method": {"name": "r²SCAN+rVV10", "program": "dft", "known_error": "In our tests on 74 crystals, 83 quadrupole couplings of various elements lay typically 10% from the measured ones, and within 25% four times in five, though small ones can be far off."}, "notes": ["The gradients are for atoms at rest. Vzz is the tensor's principal value of largest size. A coupling is the size of eQVzz/h, for the isotope's tabulated quadrupole moment Q (Stone, IAEA, INDC(NDS)-0833, 2021). A site's number counts its element's sites in the structure's order.", "Our tests had no ²H. Where water or a CH₃, NH₃ or NH₄ group turns, a measured coupling is an average, and can be far smaller.", "The remaining notes are on the crystal's structure and ground state.", "The gap in r²SCAN+rVV10 is typically 20 to 30% too narrow, by our tests."], "structure": {"cell": {"a": 7.566, "c": 5.254}, "sites": [["Li", "2a", 0, 0, 0], ["H", "12d", 0.0653, 0.3345, 0.2561], ["Cl", "2b", "1/3", "2/3", 0.7268], ["O", "2b", "1/3", "2/3", 0.4525], ["O", "6c", 0.1227, 0.8773, 0.2499], ["O", "6c", 0.4375, 0.5625, 0.8218]], "relaxed_in": "r²SCAN+rVV10", "starting_structure": "a measured one from the Crystallography Open Database"}, "values": {"sites": {"Li": {"Vzz_1e21_V_per_m2": 0.029, "asymmetry": 0.0, "isotope": "7Li", "quadrupole_coupling_size_MHz": 0.028, "highest_NQR_line_MHz": 0.014}, "H": {"Vzz_1e21_V_per_m2": 3.99, "asymmetry": 0.12, "isotope": "2H", "quadrupole_coupling_size_MHz": 0.276, "highest_NQR_line_MHz": 0.215}, "Cl": {"Vzz_1e21_V_per_m2": -0.44, "asymmetry": 0.0, "Vzz_axis": "along c (towards a neighbouring O)", "isotope": "35Cl", "quadrupole_coupling_size_MHz": 0.876, "highest_NQR_line_MHz": 0.438}, "O1": {"Vzz_1e21_V_per_m2": 19.4, "asymmetry": 0.0, "isotope": "17O", "quadrupole_coupling_size_MHz": 12.0, "highest_NQR_line_MHz": 3.6}, "O2": {"Vzz_1e21_V_per_m2": -14.7, "asymmetry": 0.8, "isotope": "17O", "quadrupole_coupling_size_MHz": 9.12, "highest_NQR_line_MHz": 2.49}, "O3": {"Vzz_1e21_V_per_m2": 19.8, "asymmetry": 0.06, "isotope": "17O", "quadrupole_coupling_size_MHz": 12.2, "highest_NQR_line_MHz": 3.67}}}, "ground_state": {"method": "r²SCAN+rVV10", "program": "dft", "energy_above_hull_meV_per_atom": 10, "magnetic_order": "none"}, "notes_on_the_results": {"notes": ["By Löwdin's projections, Cl's p orbital along the axis of Vzz holds 1.00 electrons, and the two across it 1.01 each on average. These counts move charge from anions to cations, so they compare only between sites with like neighbours, and to about 0.03 electron. In our tests an imbalance of under 0.2 electron followed the gradient poorly.", "The remaining notes are on the crystal's structure and ground state.", "Its volume ends 7% smaller than in the measured structure from which it began. The calculation leaves out thermal and zero-point expansion."]}, "run_times": {"this_property": ["r²SCAN+rVV10 single point with electric field gradients (30 atoms, 175 k-points): 8 s on 16 vCPUs (AMD EPYC).", "r²SCAN+rVV10 single point (30 atoms, 175 k-points): 9 s on 16 vCPUs (AMD EPYC).", "Together these used 4.5 vCPU-minutes."]}}